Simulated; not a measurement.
{"formula": "NaAg(NO2)2", "space_group": "Fdd2", "property": "spin–orbit splittings at the band edges", "method": {"name": "r²SCAN with spin–orbit coupling", "program": "dft", "known_error": "In our tests on 11 semiconductors with no atom heavier than tellurium, r²SCAN's split-off energies were typically 5% under the measured ones (in Carrier and Wei, arXiv:cond-mat/0403409), while its gaps are usually too narrow, and its spin splittings have had only one test against measurement (Sakano et al., arXiv:1205.3005)."}, "notes": ["The bands, and so the gap, were made self-consistent with spin–orbit coupling, with no atom moved.", "Coordinates of k are in the reciprocal axes of the conventional cell.", "The remaining notes are on the crystal's structure and ground state.", "r²SCAN puts Cu's and Ag's filled d levels too high, so such a compound's gap is typically 0.8 to 1.5 eV too narrow, and can close."], "values": {"r²SCAN_gap_without_the_coupling_eV": 2.38, "r²SCAN_gap_with_the_coupling_eV": 2.36, "valence_top_at": "near k = (0.03, 0, 0.81)", "conduction_bottom_at": "near k = (0, 0.92, 0)", "valence_spin_splitting_meV": 1, "conduction_spin_splitting_meV": 2}, "structure": {"cell": {"a": 7.506, "b": 11.03, "c": 10.603}, "sites": [["Na", "8a", 0, 0, 0], ["Ag", "8a", 0, 0, 0.4864], ["N", "8a", 0, 0, 0.2782], ["N", "8a", 0, 0, 0.7559], ["O", "16b", 0.0383, 0.4084, 0.1913], ["O", "16b", 0.0303, 0.0939, 0.2156]], "relaxed_in": "r²SCAN", "starting_structure": "a measured one from the Crystallography Open Database"}, "ground_state": {"method": "r²SCAN", "program": "dft", "energy_above_hull_meV_per_atom": 143, "magnetic_order": "none"}, "notes_on_the_results": {"notes": ["Without the coupling, neither edge is a threefold level that lies clear of the other bands, so no split-off energy is given.", "Spins at the valence edge: the band's two branches lie 1.1 meV apart. The edge lies 0.118 Å⁻¹ from the zone-boundary point k = (0, 0, 1), where time reversal makes them meet, and 17 meV higher than the band there. That is more than the splitting, so the edge has been moved by something else, and no linear coefficient describes it.", "Spins at the conduction edge: the band's two branches lie 1.8 meV apart. The edge lies 0.048 Å⁻¹ from the zone-boundary point k = (0, 1, 0), where time reversal makes them meet, and 2.0 meV lower than the band there. That is more than the splitting, so the edge has been moved by something else, and no linear coefficient describes it. Close to that point the band's branches part by 2αk, with α of 0.07 eV Å along [0 1 0], under 0.05 along [0 0 1], and next to nothing at right angles to both, which doesn't count as the edge's."]}, "run_times": {"this_property": ["r²SCAN+SOC single point with band energies (16 atoms, 36 k-points, with a search for the band edges over many further k-points): 36 s on 16 vCPUs (AMD EPYC)."]}}